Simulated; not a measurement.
{"formula": "Na3MnTi2Se6", "space_group": "P-1", "property": "refractive index and optical absorption", "method": {"name": "r²SCAN by independent particles, moved to HSE06's gap, without excitons, local fields, phonons or spin–orbit coupling", "program": "dft", "known_error": "We have no test on magnets, and in our tests on 54 other crystals with direct gaps over 1.2 eV, it missed the refractive index measured below the gap by 3% on average."}, "notes": ["HSE06 can hold up moments and open a false gap in a compound that is really a metal, as many with one d electron or a mixed valence are.", "The onsets share the error of HSE06's gap. In our tests on 44 magnetic insulators of 3d metals, HSE06 missed the measured gap, mostly an edge of absorption, by 0.7 eV on average, and was usually too wide.", "Coordinates of k are in the reciprocal axes of the conventional cell.", "The remaining notes are on the crystal's structure and ground state.", "r²SCAN can choose the wrong magnetic order, or give one to a crystal that really has none."], "caution": "Some of these results are doubtful; see the notes after them.", "values": {"refractive_index_at_long_wavelengths": 2.99, "electronic_permittivity": 8.93, "refractive_index_at_589_nm": 2.79, "refractive_index_at_589_nm_by_polarisation": {"at 29° from a": 2.26, "at 16° from c": 2.64, "at 59° from b": 3.41}, "birefringence_at_long_wavelengths": 0.703, "birefringence_at_589_nm": 1.159, "abbe_number": null, "onset_of_direct_absorption_at_1_per_μm_eV": 1.25, "onset_above_band_gap_eV": 0.06, "onset_of_direct_absorption_at_10_per_μm_eV": 1.43, "direct_absorption_at_589_nm_per_μm": 17, "efficiency_of_an_ideal_solar_cell_0.5_μm_thick_by_direct_absorption_percent": 30.8}, "structure": {"cell": {"a": 6.596, "b": 6.599, "c": 7.196, "alpha": 81.4, "beta": 72.17, "gamma": 60.42}, "sites": [["Na", "1a", 0, 0, 0], ["Na", "2i", 0.3499, 0.3207, 0.9982], ["Mn", "1f", 0.5, 0, 0.5], ["Ti", "2i", 0.1545, 0.6518, 0.4991], ["Se", "2i", 0.0804, 0.3452, 0.7256], ["Se", "2i", 0.2253, 0.0016, 0.2942], ["Se", "2i", 0.4314, 0.6576, 0.7063]], "relaxed_in": "r²SCAN", "starting_structure": "a calculated one from the Alexandria database"}, "ground_state": {"method": "r²SCAN", "program": "dft", "energy_above_hull_meV_per_atom": 3, "magnetic_order": "ferromagnetic", "kind_of_order_is_decided_in_this_method": false}, "notes_on_the_results": {"notes": ["Every transition is moved up by 0.86 eV, which makes the least direct gap 1.25 eV, as in HSE06. The band gap in HSE06 is 1.20 eV, and without phonons nothing is absorbed between the two.", "The transition across r²SCAN's least direct gap, at a point near k = (0.18, −0.34, 0.18), is weak: its Kane energy 2|p|²/m is 0.07 eV, as a mean over polarisations. The first transition at that point whose mean Kane energy is 1 eV or more lies 1.96 eV higher.", "The polarisations' onsets lie close together: their spread, from where one reaches 1 per μm to where all do, is 0.08 eV.", "Up to 8 eV, the mean ε₂, smoothed by 0.1 eV, has peaks of 8.5 at 1.6 eV and 7.8 at 4.4 eV.", "Light of 589 nm lies above the direct gap, so the index there is the real part of a complex one, which we haven't tested and which can change fast with the wavelength. The mean index rises by 0.3816 from 656 to 486 nm, for an Abbe number of 4.7, which doesn't count, since the crystal absorbs at or near those wavelengths.", "Sunlight (AM1.5G) offers 40.2 mA/cm² above the band gap of 1.20 eV, of which a film 500 nm thick on a mirror, with no reflection at its front, absorbs 37.2 by direct transitions. With only the radiative loss of a perfect absorber with that gap, a film's efficiency would be 30.8%. That is as uncertain as the absorption near the edge.", "The shift exceeds the gap that it corrects, so the strength of the absorption near the edge is uncertain. Where that absorption is strong, the index is uncertain too, even at long wavelengths. In a magnet one shift for all transitions is crude, and those within an ion's own shell, which colour many such crystals, are missing.", "The remaining notes are on the crystal's structure and ground state.", "The crystal's relaxation began in space group C2/m with 12 atoms in the primitive cell, and didn't keep that symmetry.", "The magnetic order is undecided, since the lowest states are too close to rank with confidence.", "The gap depends on the order: in r²SCAN and on the same k-points, another state, with opposed spins and no net moment, has a gap that is 0.12 eV wider.", "Without a U, the gap in r²SCAN of a compound with moments on an open d shell can be several times too narrow."]}, "run_times": {"this_property": ["HSE06 single point with band energies, 2 runs (12 atoms, 36 k-points, bands at 10 k-points, spin-polarised): 2.1 to 2.8 min each on 16 vCPUs (Intel Xeon).", "PBEsol+U single point, 6 runs (12 atoms, 12 k-points, spin-polarised): 13 to 32 s each on 4 vCPUs (Intel Xeon), summing to 2.3 min.", "PBEsol+U search for the lowest filling of the orbitals (12 atoms, 12 k-points, spin-polarised, light settings): 3.4 min on 4 vCPUs (Intel Xeon).", "r²SCAN single point with independent-particle optics (12 atoms, 180 k-points, 149 bands, k·p interpolation between the k-points, spin-polarised): 59 s on 16 vCPUs (Intel Xeon).", "r²SCAN single point with independent-particle optics (12 atoms, 180 k-points, 1 k-point for the optics, 31 empty bands, spin-polarised): 1.7 min on 16 vCPUs (Intel Xeon).", "Together these used 2.4 vCPU-hours."]}}